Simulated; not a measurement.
{"formula": "FeRh2Zn", "space_group": "P4/mmm", "property": "magnetic ground state among collinear orders", "method": {"name": "r²SCAN", "program": "dft", "known_error": "On metals of V to Ni other than oxides and halides in our tests, it told rightly whether a magnet has a net moment or is an antiferromagnet in 82 of 96, made strong magnets' net moments 14% too large on average, and gave moments to 13 of 22 that have no magnetic order. Its competing phases and elements may have used any of our builds. Put on one zero, their energies agreed within 0.13 meV per atom in nine of ten, but about one magnetic run in fifty ended in another state."}, "notes": ["The moments are spins alone, and a site's is that within a sphere whose radius is about 0.4 of its atom's shortest bond.", "The polarisation is averaged over about 0.1 eV.", "Moments that are too large can reverse the polarisation's sign, as they do in iron.", "In our tests r²SCAN made most magnetic metals' net moments too large, a few by over half. A weak moment can be several times too large, and even a large one may not be real."], "caution": "Some of these results are doubtful; see the notes after them.", "values": {"magnetic_order": "ferromagnetic", "kind_of_order_is_decided_in_this_method": true, "net_moment_μB_per_formula_unit": 4.6, "magnetisation_T": 1.01, "site_moments_μB": {"Fe": 3.43, "Rh": 0.69, "Zn": -0.03}, "spin_polarisation_at_fermi_level_percent": 12, "list_of_orders": [{"order": "parallel spins", "energy_meV_per_magnetic_atom": 0}, {"order": "spins opposed in none of the Fe–Fe pairs at 2.99 Å, none at 4.23 Å and half at 5.95 Å", "energy_meV_per_magnetic_atom": 40}, {"order": "spins opposed in none of the Fe–Fe pairs at 2.99 Å, none at 4.23 Å and all at 5.95 Å", "energy_meV_per_magnetic_atom": 96}, {"order": "spins opposed in half of the Fe–Fe pairs at 2.99 Å, half at 4.23 Å and none at 5.95 Å", "energy_meV_per_magnetic_atom": 194}, {"order": "spins opposed in all of the Fe–Fe pairs at 2.99 Å, none at 4.23 Å and none at 5.95 Å", "energy_meV_per_magnetic_atom": 237}]}, "structure": {"cell": {"a": 2.993, "c": 5.946}, "sites": [["Fe", "1a", 0, 0, 0], ["Rh", "2h", 0.5, 0.5, 0.2459], ["Zn", "1b", 0, 0, 0.5]], "relaxed_in": "r²SCAN", "starting_structure": "a calculated one from the Open Quantum Materials Database"}, "ground_state": {"method": "r²SCAN", "program": "dft", "energy_above_hull_meV_per_atom": 0}, "notes_on_the_results": {"notes": ["By their coarse meshes of k-points, the list's energies can be several meV off.", "This is the lowest state found from ten collinear starts. The list's distances and energies, per Fe, are from rougher runs with fewer k-points, on the structure relaxed from parallel spins. With the two compared states relaxed and with the full k-points, the best other state of short period (spins opposed in none of the pairs at 2.99 Å, none at 4.23 Å and all at 5.95 Å) lies 94 meV per Fe higher. An order that turns over less often, as with two layers up and two down, or unevenly, as with one spin in four, lies closer to parallel spins, at +39 meV per Fe with the full k-points, but isn't counted as the best other state. The list leaves out further states, from +211 up."]}}